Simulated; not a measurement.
{"formula": "Ba2Rh12Si7", "space_group": "P-6", "property": "Bader charges", "method": {"name": "r²SCAN, with Bader's analysis of the density", "program": "our DFT code", "known_error": "In our tests on over 100 crystals, our DFT code's and VASP's mean charges of an element differed by 0.01 e in the median, and by about 0.3 e at most, in perchlorates, where our DFT code's match a calculation with all the electrons."}, "notes": ["Sites are numbered by element in the order of the structure's list, and are given only where an element's atoms differ by 0.05 e or more.", "A Bader charge is not an oxidation state: in a salt it's usually smaller, and in an alloy it also counts how the atoms share the space.", "Our own script averages the atoms' charges, and gives any maximum of the density on a bond between two like atoms of a non-metal or metalloid to those atoms.", "Electrons between the atoms, as in an electride, count as an atom's unless the density has a maximum there."], "values": {"mean_charges_e": {"Ba": 1.19, "Rh": -0.65, "Si": 0.78}, "charges_of_unlike_sites_e": {"Rh1": -0.65, "Rh2": -0.93, "Rh3": -0.63, "Rh4": -0.39, "Si1": 1.09, "Si2": 0.73, "Si3": 0.73}, "mean_basin_volumes_Å3": {"Ba": 21.0, "Rh": 17.2, "Si": 11.2}}, "structure": {"cell": {"a": 9.86, "c": 3.878}, "sites": [["Ba", "1a", 0, 0, 0], ["Ba", "1d", "1/3", "2/3", 0.5], ["Rh", "3j", 0.1055, 0.3984, 0], ["Rh", "3j", 0.3968, 0.2079, 0], ["Rh", "3k", 0.05, 0.7687, 0.5], ["Rh", "3k", 0.5468, 0.1085, 0.5], ["Si", "1e", "2/3", "1/3", 0], ["Si", "3j", 0.0539, 0.6222, 0], ["Si", "3k", 0.2824, 0.0379, 0.5]], "relaxed_in": "r²SCAN", "starting_structure": "a calculated one from the Alexandria database"}, "ground_state": {"method": "r²SCAN", "program": "our DFT code", "energy_above_hull_meV_per_atom": 38, "magnetic_order": "none"}, "run_times": {"this_property": ["Our DFT code, r²SCAN single point with Bader charges (21 atoms, 325 k-points): 32 s on 16 vCPUs (AMD EPYC)."]}}